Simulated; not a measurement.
{"formula": "Ti3AlC2", "space_group": "P6_3/mmc", "property": "relaxed structure and ground state", "method": {"name": "rev-vdW-DF2", "program": "VASP 6.6.1", "in_general": "The crystal is relaxed with density functional theory in VASP, a plane-wave PAW code, using rev-vdW-DF2, a nonlocal van der Waals functional, with spin. DFT starts from a learned potential's guess (PET-MAD or PET-OMat) where that lies near the starting structure, and from the starting structure too where the guess goes far. A few collinear magnetic orders are tried wherever a moment survives, and the relaxation keeps the starting symmetry unless such an order lowers it. All this is at 0 K, for perfectly ordered crystals, without zero-point energy, spin–orbit coupling or a Hubbard U. VASP gives the energies, forces and stresses, and our own optimiser moves the atoms and the cell, with the stress corrected for the finite cutoff."}, "structure": {"cell": {"a": 3.068, "c": 18.561}, "sites": [["Ti", "2a", 0, 0, 0], ["Ti", "4f", "1/3", "2/3", 0.1271], ["Al", "2b", 0, 0, 0.25], ["C", "4f", "1/3", "2/3", 0.5694]], "relaxed_in": "rev-vdW-DF2", "starting_structure": "a calculated one from the Materials Project", "before_relaxation": {"space_group": "P6_3/mmc", "cell": {"a": 3.072, "c": 18.624}, "sites": [["Ti", "2a", 0, 0, 0], ["Ti", "4f", "1/3", "2/3", 0.1274], ["Al", "2b", 0, 0, 0.25], ["C", "4f", "1/3", "2/3", 0.5695]]}}, "values": {"volume_Å3_per_atom": 12.61, "density_g_per_cm3": 4.27, "formation_energy_eV_per_atom": -0.842, "band_gap_eV": 0.0, "magnetic_order": "none"}, "notes_on_the_results": {"notes": ["Relaxed Ti₃AlC₂: space group P6_3/mmc, 12 atoms in the primitive cell, 12.61 Å³ per atom, 4.27 g/cm³", "Neighbours: Ti1 has 6 C at 2.19 Å and 12 Ti (6 at 2.95 and 6 at 3.07 Å) [TiC₆ octahedron]. Ti2 has 3 C at 2.07 Å, 3 Al at 2.89 Å and 9 Ti (3 at 2.95 and 6 at 3.07 Å). Al has 6 Ti at 2.89 Å and 6 Al at 3.07 Å [anticuboctahedron]. C has 6 Ti (3 at 2.07 and 3 at 2.19 Å) [CTi₆ octahedron, angles 88 to 96°].", "Formation energy: −0.842 eV per atom, from ω-Ti (space group P6/mmm; rev-vdW-DF2 puts this form 11 meV per atom lower than hcp Ti), fcc Al (space group Fm-3m) and graphite (space group P6_3/mmc).", "Magnetism: no moments. No lower state came from starting with parallel spins.", "Band gap (rev-vdW-DF2): none, so it is a metal. Its electrons could fill whole bands, but these overlap the next by at least 1.59 eV. The density of states at the Fermi level, averaged over about 0.1 eV, is 0.29 per eV per atom."]}, "run_times": {"this_calculation": ["VASP, rev-vdW-DF2 single point, 4 runs (12 atoms): from 49 s (36 k-points, spin-polarised, light settings) to 1.9 min (200 k-points, spin-polarised, light settings) on 16 vCPUs, summing to 5.2 min.", "The learned potential PET-OMat, finite-difference Hessian to precondition DFT's relaxation (12 atoms): 11 s on 4 vCPUs (AMD EPYC).", "VASP, rev-vdW-DF2 relaxation (12 atoms, 200 k-points, 3 steps): 2.5 min on 16 vCPUs (AMD EPYC).", "VASP, rev-vdW-DF2 single point with band energies (12 atoms, 507 k-points, bands at 90 k-points): 2.6 min on 16 vCPUs (AMD EPYC).", "Together these used 2.8 vCPU-hours."]}}